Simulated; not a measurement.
{"formula": "LaAu2As2", "space_group": "I4/mmm", "property": "electric field gradients and quadrupole couplings", "method": {"name": "r²SCAN", "program": "dft", "known_error": "These runs use's own PAW data, which differ from the ground state's."}, "notes": ["The gradients are for atoms at rest. Vzz is the tensor's principal value of largest size. A coupling is the size of eQVzz/h, for the isotope's tabulated quadrupole moment Q (Stone, IAEA, INDC(NDS)-0833, 2021).", "Spin–orbit coupling is left out, which can move the gradients at and beside Au. In our tests it moved some heavy elements' by next to nothing, and Bi's in Bi₂Se₃ by over half."], "caution": "Some of these results are doubtful; see the notes after them.", "structure": {"cell": {"a": 4.187, "c": 12.288}, "sites": [["La", "2a", 0, 0, 0], ["Au", "4d", 0, 0.5, 0.25], ["As", "4e", 0, 0, 0.3909]], "relaxed_in": "r²SCAN", "starting_structure": "a calculated one from the Alexandria database"}, "values": {"sites": {"La": {"Vzz_1e21_V_per_m2": 4.75, "asymmetry": 0.0, "isotope": "139La", "quadrupole_coupling_size_MHz": 23.7, "highest_NQR_line_MHz": 5.07}, "Au": {"Vzz_1e21_V_per_m2": 4.59, "asymmetry": 0.0, "Vzz_axis": "along c", "isotope": "197Au", "quadrupole_coupling_size_MHz": 60.6, "highest_NQR_line_MHz": 30.3}, "As": {"Vzz_1e21_V_per_m2": 17.3, "asymmetry": 0.0, "isotope": "75As", "quadrupole_coupling_size_MHz": 130, "highest_NQR_line_MHz": 65.1}}}, "ground_state": {"method": "r²SCAN", "program": "dft", "energy_above_hull_meV_per_atom": 138, "magnetic_order": "none"}, "notes_on_the_results": {"notes": ["By Löwdin's projections in the DFT code, Au's d orbitals hold 9.69 electrons, and dxy + dx²−y² − (dxz + dyz)/2 − dz² is +0.03, with z along the axis of Vzz. These counts move charge from anions to cations, so they compare only between sites with like neighbours, and to about 0.03 electron. A positive imbalance makes Vzz more positive, but uneven p orbitals, which aren't counted, often outweigh it.", "The gradient at Au is less sure than the known error says. Those of linear gold(I) were 11 to 38% too small, and those of square-planar gold(III) up to 1.9 mm/s off, most of all where the measured one is near zero.", "At La and As, a coarser mesh of k-points may change the gradient by up to a quarter, or by 0.04 × 10²¹ V/m² where it is small.", "The remaining notes are on the crystal's structure and ground state.", "Another structure of this formula, one from Alexandria in space group Cmcm, lies 98 meV per atom below the crystal."]}, "run_times": {"this_property": ["r²SCAN single point with electric field gradients (5 atoms, 4,000 k-points): 97 s on 4 vCPUs (Intel Xeon).", "r²SCAN single point with electric field gradients on a coarser k-mesh as a check (5 atoms, 1,728 k-points): 31 s on 4 vCPUs (Intel Xeon).", "r²SCAN single point (5 atoms, 800 k-points): 21 s on 4 vCPUs (Intel Xeon).", "Together these used 9.9 vCPU-minutes."]}}